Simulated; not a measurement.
{"formula": "K4MnBr6", "space_group": "R-3c", "property": "band gap", "method": {"name": "HSE06, without phonons or spin–orbit coupling", "program": "dft", "known_error": "We have no test on such salts of divalent manganese, and in our tests on ten ionic halides without moments, to which it gave 4 to 6 eV, HSE06 was 1.1 to 2.6 eV narrower than the measured band gap."}, "notes": ["Excitations within a partly filled d shell can absorb light far below this gap.", "Coordinates of k are in the reciprocal axes of the conventional cell.", "The remaining notes are on the crystal's structure and ground state.", "r²SCAN+U+rVV10 can choose the wrong magnetic order, or give one to a crystal that really has none."], "caution": "The crystal's structure or ground state is in some doubt; see the notes after the results.", "values": {"band_gap_eV": 4.77, "gap_type": "indirect", "valence_top_at": "zone-boundary point k = (0, 0, 1.5)", "conduction_bottom_at": "Γ", "least_direct_gap_eV": 5.07, "least_direct_gap_at": "Γ", "sizes_of_the_largest_moments_within_atomic_spheres_μB": {"Mn": 4.58}}, "structure": {"cell": {"a": 12.509, "c": 15.452}, "sites": [["K", "6a", 0, 0, 0.25], ["K", "18e", 0.3793, 0, 0.25], ["Mn", "6b", 0, 0, 0], ["Br", "36f", 0.0327, 0.1916, 0.3985]], "relaxed_in": "r²SCAN+U+rVV10 (U = 1.7 eV on Mn)", "starting_structure": "a calculated one from the Materials Project"}, "ground_state": {"method": "r²SCAN+U+rVV10", "program": "dft", "energy_above_hull_meV_per_atom": 0, "band_gap_eV": 4.15, "magnetic_order": "antiferromagnetic", "kind_of_order_is_decided_in_this_method": false}, "notes_on_the_results": {"notes": ["The remaining notes are on the crystal's structure and ground state.", "The magnetic order is undecided, since the lowest states are too close to rank with confidence. The spins lie 7.7 Å or more apart and hardly couple, so they would be paramagnetic at all but the lowest temperatures.", "The gap depends on the order: in r²SCAN+U+rVV10 and on the same k-points, another state, with a net moment of 5.0 μB per formula unit, has a gap that is 0.19 eV narrower."]}, "run_times": {"this_property": ["HSE06 single point with band energies (22 atoms, 3×3×3 k-mesh, bands at 4 k-points, spin-polarised): 74 s on 32 vCPUs (AMD EPYC)."]}}